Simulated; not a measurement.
{"material": "amorphous C₅₇Si₃₂H₁₁ at 2.362 g/cm³", "family": "covalent amorphous films", "design": {"base": "C", "second": "Si", "second_percent": 32, "third": "H", "third_percent": 11, "fourth": null, "fourth_percent": 0, "packing": 90}, "nominal_atomic_percent": {"C": 57.0, "H": 11.0, "Si": 32.0}, "method": "One cell of this glass, which learned potentials quenched from the melt and DFT then relaxed. One cell's values scatter about the glass's. Springs hindered gas molecules from forming while it was hot, and where there is Si they also hinder any O from bonding to C or H. The density is an input. So fast a quench leaves far more dangling bonds than a real film has, and the composition may really crystallise or unmix. VASP then calculated the cells in r²SCAN+rVV10 at one k-point, without spin. A cell counts as relaxed if no force is over 0.15 eV/Å. A learned potential proposes how the ions follow a strain or a field, and directions in which it slides are pinned. That can leave one cell's modulus a fifth too high. The moduli are Voigt's averages, an upper bound. Neighbours are counted within 0.4 Å of the sum of their covalent radii but not across four-membered rings, and their means are over the atoms other than hydrogen. The mean bond length averages each kind of bond's median, and leaves out bonds to hydrogen. The formation energy is from the elements' crystals and molecules, whose runs had their own cutoff and k-meshes, with no correction. The electrons' responses are plain r²SCAN's. The spectrum is of independent electrons on a finer mesh, with the empty bands raised by HSE06's shift. The index is at 633 nm, from ε∞ in a finite field, with that spectrum's dispersion. A defect's absorption can pull a cell's index below √ε∞.", "check_against_measurements": {"summary": "Against measurements on deposited films, at their measured densities, this method's mean error, and its root-mean-square error in a change, were: Young's modulus 15% high and 31% (9 cases, and 4 with no value); index 31% high and 76% (10 cases, and 7 with no value); dielectric constant κ 4% low and 23% (13 cases, and 1 with no value). Over amorphous materials of all sorts, they were 1% high and 2% for 50 bond lengths, and 1% high and 13% for 53 coordination numbers. The index did no better than predicting no change. No formation energy or thermal conductivity was compared.", "properties": {"Young's modulus": {"bar": "missed, with an error in a change of 31%, against a bar of 22% and 143% for predicting no change", "least_change_taken_as_resolved": "37%"}, "dielectric constant κ": {"bar": "missed, with an error in a change of 23%, against a bar of 15% and 40% for predicting no change", "least_change_taken_as_resolved": "27%"}, "mean bond length": {"bar": "missed, with an error in a change of 2.7% among films, against a bar of 2% and 22% for predicting no change", "least_change_taken_as_resolved": "4%"}, "mean coordination number": {"bar": "missed, with an error in a change of 13% (15% among films), against a bar of 10% and 69% for predicting no change", "least_change_taken_as_resolved": "17%"}}, "failed": {"refractive index": "an error in a change of 76%, against a bar of 3.5% and 18% for predicting no change"}}, "atoms_in_the_cell": {"C": 63, "H": 12, "Si": 35}, "density_g_per_cm3": 2.362, "youngs_modulus_gpa": 172.498, "mean_coordination": 3.653, "mean_bond_length_angstrom": 1.816, "formation_energy_ev_per_atom": 0.355, "pressure_gpa": -5.823, "bulk_modulus_gpa": 91.97, "shear_modulus_gpa": 72.637, "failures": [], "structure_from_the_learned_potential": {"cubic_cell_side_angstrom": 10.719, "positions_angstrom": {"C": [[6.22, 9.462, 3.998], [0.176, 0.68, 3.047], [7.989, 5.957, 1.988], [4.891, 3.563, 10.185], [8.522, 10.409, 1.296], [5.079, 6.79, 1.935], [4.826, 8.847, 8.581], [10.027, 6.703, 0.574], [4.549, 7.912, 5.097], [4.431, 0.236, 6.769], [7.884, 1.085, 1.275], [0.998, 9.7, 0.314], [9.079, 3.534, 6.136], [3.032, 10.658, 4.556], [7.235, 6.361, 9.801], [9.055, 6.892, 4.633], [4.924, 10.326, 8.117], [5.822, 8.649, 5.18], [3.308, 9.604, 3.664], [5.967, 5.866, 10.303], [7.501, 7.749, 9.892], [3.777, 8.242, 3.921], [4.048, 6.432, 7.48], [7.11, 4.17, 9.253], [2.209, 6.9, 1.55], [9.099, 1.229, 9.019], [9.785, 1.79, 3.509], [10.258, 8.399, 8.526], [0.504, 8.38, 2.962], [3.352, 5.221, 4.316], [9.856, 3.535, 0.795], [6.738, 8.3, 6.229], [9.425, 6.732, 6.103], [9.967, 9.793, 5.612], [6.21, 9.46, 0.975], [8.162, 5.228, 9.45], [1.599, 7.794, 6.288], [1.727, 7.054, 9.283], [6.399, 5.535, 4.955], [5.662, 0.095, 0.828], [5.858, 3.739, 2.662], [4.215, 7.942, 7.748], [6.97, 3.193, 8.315], [7.464, 9.106, 7.115], [1.12, 4.987, 6.712], [0.254, 5.005, 3.296], [3.489, 10.404, 5.948], [3.77, 1.972, 1.664], [4.937, 6.746, 0.273], [5.934, 4.539, 9.978], [4.664, 2.776, 8.949], [6.599, 2.8, 3.788], [7.268, 10.378, 4.108], [5.65, 2.645, 8.021], [7.38, 1.101, 6.553], [7.716, 9.317, 1.26], [1.341, 2.653, 5.073], [3.148, 2.372, 2.79], [5.443, 2.599, 4.769], [6.442, 1.212, 0.928], [8.248, 0.01, 9.059], [3.37, 9.653, 2.17], [9.493, 5.393, 8.735]], "H": [[1.411, 4.054, 7.211], [9.324, 7.817, 4.136], [2.723, 4.949, 10.495], [1.93, 9.775, 8.413], [4.498, 5.748, 8.203], [10.147, 0.951, 8.824], [0.104, 3.733, 0.301], [1.853, 2.469, 6.024], [1.514, 7.388, 5.27], [3.682, 2.338, 8.8], [4.613, 0.261, 8.939], [3.954, 4.01, 10.512]], "Si": [[8.952, 5.149, 0.544], [3.443, 6.669, 2.908], [0.482, 6.682, 2.154], [10.554, 6.728, 9.474], [9.291, 1.831, 0.18], [9.928, 5.128, 6.967], [7.834, 1.308, 3.203], [5.603, 1.708, 6.337], [8.351, 2.335, 7.491], [7.631, 4.047, 4.844], [8.529, 8.935, 8.729], [8.22, 10.34, 5.74], [2.086, 6.436, 7.504], [10.665, 9.728, 3.943], [7.553, 6.789, 5.662], [3.789, 0.274, 1.022], [9.06, 5.472, 3.497], [4.26, 3.584, 3.75], [1.527, 4.611, 4.813], [2.902, 6.412, 10.643], [10.188, 3.449, 2.614], [10.474, 8.284, 6.661], [4.618, 6.066, 5.577], [6.839, 10.658, 7.921], [5.384, 2.73, 1.141], [3.223, 8.654, 6.37], [5.161, 8.721, 2.448], [1.944, 1.358, 3.813], [1.784, 8.77, 1.667], [6.323, 5.577, 2.733], [8.393, 7.581, 0.968], [1.118, 8.959, 9.358], [10.482, 0.076, 1.161], [5.728, 8.333, 10.223], [10.224, 2.348, 5.25]]}}, "structure_relaxed_by_dft": {"cubic_cell_side_angstrom": 10.719, "positions_angstrom": {"C": [[6.235, 9.593, 3.855], [0.15, 0.675, 3.062], [8.014, 5.931, 2.076], [4.843, 3.554, 10.143], [8.544, 10.39, 1.206], [5.086, 6.877, 2.049], [4.717, 8.832, 8.451], [10.039, 6.698, 0.629], [4.887, 7.863, 4.957], [4.325, 0.269, 6.77], [7.892, 1.077, 1.177], [1.349, 9.862, 0.369], [9.054, 3.487, 6.166], [2.993, 0.039, 4.544], [7.24, 6.304, 9.899], [9.217, 6.87, 4.644], [4.808, 10.349, 8.112], [5.965, 8.741, 5.015], [3.367, 9.673, 3.763], [5.953, 5.817, 10.407], [7.466, 7.684, 9.927], [3.599, 8.278, 4.338], [4.014, 6.465, 7.378], [7.095, 4.138, 9.268], [2.239, 6.905, 1.643], [9.114, 1.199, 8.969], [9.782, 1.809, 3.473], [10.254, 8.401, 8.653], [0.525, 8.418, 2.973], [3.384, 5.216, 4.345], [9.92, 3.511, 0.74], [7.047, 8.534, 6.044], [9.431, 6.699, 6.178], [9.896, 9.777, 5.647], [6.185, 9.462, 0.833], [8.171, 5.18, 9.519], [1.434, 7.769, 6.372], [1.764, 7.042, 9.353], [6.487, 5.568, 4.953], [5.609, 0.099, 0.712], [5.823, 3.776, 2.619], [4.141, 7.982, 7.538], [6.953, 3.165, 8.321], [7.251, 8.959, 7.378], [1.116, 4.961, 6.767], [0.276, 5.009, 3.301], [3.356, 10.468, 5.967], [3.701, 1.966, 1.603], [4.904, 6.724, 0.349], [5.89, 4.53, 9.971], [4.634, 2.742, 8.927], [6.607, 2.83, 3.757], [7.303, 10.487, 3.936], [5.621, 2.633, 7.997], [7.284, 0.98, 6.558], [7.729, 9.301, 1.161], [1.329, 2.665, 5.092], [3.089, 2.401, 2.734], [5.425, 2.574, 4.726], [6.402, 1.202, 0.857], [8.231, 10.684, 9.006], [3.526, 9.606, 2.298], [9.497, 5.361, 8.797]], "H": [[1.426, 4.019, 7.246], [9.506, 7.803, 4.187], [2.643, 4.899, 10.658], [1.939, 9.784, 8.409], [4.486, 5.86, 8.167], [10.152, 0.906, 8.725], [0.033, 3.772, 0.054], [1.827, 2.423, 6.04], [1.305, 7.318, 5.375], [3.654, 2.287, 8.777], [4.414, 0.222, 8.947], [3.905, 3.997, 10.475]], "Si": [[8.971, 5.114, 0.626], [3.426, 6.721, 3.074], [0.494, 6.695, 2.199], [10.56, 6.717, 9.528], [9.306, 1.819, 0.114], [9.917, 5.092, 7.032], [7.865, 1.377, 3.08], [5.554, 1.687, 6.316], [8.3, 2.244, 7.48], [7.685, 4.064, 4.813], [8.488, 8.878, 8.818], [8.134, 10.319, 5.6], [2.059, 6.431, 7.541], [10.635, 9.739, 3.986], [7.682, 6.884, 5.59], [3.627, 0.219, 1.017], [9.135, 5.436, 3.568], [4.249, 3.587, 3.719], [1.546, 4.626, 4.87], [2.912, 6.365, 0.019], [10.697, 3.329, 2.435], [10.393, 8.277, 6.761], [4.724, 6.058, 5.575], [6.727, 10.615, 7.993], [5.35, 2.708, 1.116], [2.999, 8.689, 6.196], [5.292, 8.808, 2.338], [1.883, 1.423, 3.768], [1.894, 8.758, 1.774], [6.324, 5.601, 2.794], [8.399, 7.541, 1.049], [1.197, 8.95, 9.394], [10.546, 0.114, 1.17], [5.665, 8.291, 10.143], [10.208, 2.449, 5.155]]}}, "run_times": ["melt and quenches on learned NEPs in LAMMPS, and an anneal on PET-MAD-S 1.6, 6 runs (107 to 110 atoms): 3,047 to 4,116 s each on 4 vCPUs (AMD EPYC, Intel Xeon).", "r²SCAN+rVV10 relaxation in VASP, 6 runs (107 to 110 atoms): 311 to 672 s each on 16 vCPUs (AMD EPYC, Intel Xeon).", "r²SCAN response to a field in VASP (109 atoms): 1,821 s on 16 vCPUs (AMD EPYC).", "r²SCAN+rVV10 force constants in VASP (109 atoms): 440 s on 16 vCPUs (Intel Xeon).", "r²SCAN+rVV10 elastic constants in VASP, 6 runs (107 to 110 atoms): 717 to 1,628 s each on 16 vCPUs (AMD EPYC).", "HSE06 levels in VASP, 4 runs (107 to 109 atoms): 78 to 796 s each on 16 vCPUs (AMD EPYC, Intel Xeon).", "r²SCAN optical spectrum in VASP, 4 runs (107 to 109 atoms): 407 to 624 s each on 16 vCPUs (AMD EPYC).", "r²SCAN response to a field in VASP, with no result, 3 runs: 38 to 58 s each on 16 vCPUs (AMD EPYC, Intel Xeon)."]}